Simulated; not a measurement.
{"formula": "BaGa2Si2O8", "space_group": "C2/c", "property": "point defect", "of": {"defect": "Si vacancy", "site": ["Si", "8f", 0.0766, 0.3621, 0.5204]}, "method": {"name": "r²SCAN supercell at one k-point, searched from several starting structures in PBEsol, corrected for its size, and set against HSE06's band edges", "program": "VASP 6.6.1, with our DFT code for the band edges and the permittivity, and pydefect 0.10.1 for the correction", "known_error": "This sort of defect wasn't checked systematically, but donors' levels deeper than 0.1 eV were 0.4 eV from measured ones on average, and anion vacancies' 0.6 eV; formation energies were 0.5 eV off for Schottky and Frenkel pairs, nearly all in halides, and a like calculation of neutral oxygen vacancies was 0.8 eV off."}, "notes": ["The remaining notes are on the crystal's structure and ground state.", "A real form can lie above another if it is made at high pressure or temperature. DFT can also misrank two forms, as r²SCAN puts rutile above anatase, and hcp Co above bcc.", "The gap in r²SCAN is typically 20 to 30% too narrow, by our tests."], "caution": "Some of these results are doubtful; see the notes after them.", "structure": {"cell": {"a": 13.497, "b": 13.243, "c": 8.75, "beta": 100.86}, "sites": [["Ba", "8f", 0.1861, 0.2499, 0.2157], ["Ga", "8f", 0.0762, 0.1239, 0.534], ["Ga", "8f", 0.1301, 0.434, 0.886], ["Si", "8f", 0.0766, 0.3621, 0.5204], ["Si", "8f", 0.1444, 0.0706, 0.9046], ["O", "8f", 0.0447, 0.3676, 0.9917], ["O", "8f", 0.0604, 0.1172, 0.9967], ["O", "8f", 0.1072, 0.2496, 0.4689], ["O", "8f", 0.1159, 0.4308, 0.3894], ["O", "8f", 0.1353, 0.051, 0.3984], ["O", "8f", 0.1376, 0.3838, 0.6951], ["O", "8f", 0.1425, 0.1187, 0.7341], ["O", "8f", 0.2499, 0.1159, 0.0043]], "relaxed_in": "r²SCAN", "starting_structure": "a measured one from the Crystallography Open Database"}, "values": {"host_band_gap_eV": 6.0, "stable_charges": [2, 1, 0, -2, -4], "further_charges_may_be_stable": true, "transition_levels": [{"charges": "+2/+1", "above_valence_band_eV": 1.41, "below_conduction_band_eV": 4.59}, {"charges": "+1/0", "above_valence_band_eV": 2.3, "below_conduction_band_eV": 3.7}, {"charges": "0/-2", "above_valence_band_eV": 3.12, "below_conduction_band_eV": 2.88}, {"charges": "-2/-4", "above_valence_band_eV": 4.44, "below_conduction_band_eV": 1.55}], "formation_energy_with_fermi_level_at_valence_band_top_eV": {"+2": 2.29, "+1": 3.7, "0": 6.0, "-1": 9.47, "-2": 12.23, "-3": 16.7, "-4": 21.12}, "formation_energy_with_fermi_level_in_mid_gap_eV": 6.0, "growth_for_these_energies": {"favours_the_defect": "most", "chemical_potentials_from_elements_at_0_K_eV": {"Si": -7.21}, "in_equilibrium_with": ["O₂ gas at 1000 K and 1 bar", "solid BaGa₄O₇ (structure by analogy)", "solid Ba₂Ga₂SiO₇ (structure by analogy)"]}, "opposite_growth": {"chemical_potentials_from_elements_at_0_K_eV": {"Si": -1.91}, "in_equilibrium_with": ["elemental Ga", "solid BaSi₂O₅ from the Materials Project", "solid SiO₂ from the Materials Project"], "adds_to_formation_energy_eV": 5.3}, "unpaired_electrons": {"+2": 0, "+1": 1, "0": 0, "-2": 0, "-4": 0}, "capture_of_a_carrier": {"charge_before": -1, "captures": "electron", "zero_phonon_line_eV": 3.24, "relaxation_energy_eV": 3.0, "mean_phonon_energy_meV": null, "huang_rhys_factor": null, "classical_barrier_to_nonradiative_capture_eV": null, "emission_peak_if_radiative_eV": null, "emission_width_at_300_K_eV": null}}, "ground_state": {"method": "r²SCAN", "program": "our DFT code", "energy_above_hull_meV_per_atom": 10, "magnetic_order": "none"}, "notes_on_the_results": {"notes": ["Charges from +2 to −4 were calculated, in a supercell of 104 atoms whose images lie 12.0 Å apart. There, at one mean-value k-point, away from Γ, VASP relaxed 63 defect structures with PBEsol, and then, with r²SCAN, the best at each charge that the defect held. A relaxation stops, often at its first step in the second functional, once it is predicted to gain under 4 meV more in the first or 8 meV in the second, and that gain is counted. One that runs out of steps may have up to 50 meV left. The size correction (after Kumagai and Oba) uses a static permittivity of 6.3 to 9.7 by axis. Of two sites it is on the one that is lowest at a charge of −4, by 0.89 eV in PBEsol. Its other charges were started only there, and on another site its levels may differ.", "Aligned by the mean electrostatic potential, HSE06's valence-band top lies 0.84 eV below r²SCAN's, and its conduction-band bottom 0.37 eV above r²SCAN's, whose gap is 4.80 eV with the supercell's settings. Unless it is said below, a deep level stays put while those edges move, so its depth changes by that edge's shift.", "The level (0/−2) takes more than one electron at once (negative U), and there the charge −1 lies 0.36 eV higher. The level (−2/−4) takes more than one electron at once, but there the charge −3 lies 0.03 eV higher, so near that a negative U isn't shown.", "At a charge of −4, one Ga atom nearby moves 1.4 Å towards the site, and then has 4 O at 1.83 to 1.93 Å. At a charge of −2, one Ba atom nearby moves 1.6 Å towards the site, and then has 7 O at 2.57 to 2.96 Å, and two O have formed a bond of 1.49 Å. At a charge of 0, one O atom nearby moves 2.8 Å, into the empty site, and then has 1 O at 1.41 Å, while 2 other O atoms move 1.6 to 1.7 Å, and 3 atoms have between them formed 2 O–O bonds of 1.41 to 1.50 Å. At a charge of +1, with one unpaired electron and 81% of the atoms' spin on two O, one O atom nearby moves 3.0 Å, into the empty site, and then has 1 O at 1.30 Å, while 2 other O atoms move 1.6 to 1.9 Å, and 3 atoms have between them formed 2 O–O bonds of 1.30 to 1.44 Å. At a charge of +2, one O atom nearby moves 1.7 Å, into the empty site, and then has 2 O at 1.39 to 1.46 Å, while 2 other O atoms move 1.5 to 1.6 Å, and 4 atoms have between them formed 3 O–O bonds of 1.39 to 1.47 Å.", "At a charge of −1 the defect can capture an electron from the conduction-band bottom, which frees 3.24 eV. The atoms then rearrange, by 29.8 amu^½ Å in mass-weighted distance, and give 3.00 eV to phonons, so the emission peaks at 0.24 eV. Of that relaxation, 0.46 eV is the correction for the cell's size, mostly for the ions' polarisation beyond it. The motion and its forces are only those within the cell. An atom moves by 1.5 Å or more, so that distance is too long if a like site lies nearer. By the forces that set off that motion, the phonons' mean energy is 45 meV, and so the Huang–Rhys factor is 66. That makes the band 0.87 eV wide at half its height in the cold, and 1.03 eV at 300 K. The two states' parabolas cross 0.00 eV up, which is the classical barrier to capture without light. Any error in HSE06's gap passes into these energies. This capture is at the level (−1/−2), 2.76 eV above the valence-band top and 3.24 eV below the conduction-band bottom. That isn't among the levels above, since the state at a charge of −1 misses being stable by 0.36 eV where it comes nearest. In that state, with one unpaired electron and 95% of the atoms' spin on three O, one O atom nearby moves 2.9 Å, into the empty site, and then has 1 O at 1.37 Å, while 2 other O atoms move 1.6 Å. One pair of parabolas doesn't describe so long a move, so the phonons' energy, the Huang–Rhys factor and the barrier can't be trusted. By these energies so much of what the capture frees goes to phonons that it would hardly give light, so its peak and width are only for information. The electron is taken from its band's edge, though by this method it first traps itself in this crystal, by 0.42 eV, which would lower the zero-phonon line by as much. In our tests in GaN, this method's emission peaks were 0.15 to 0.9 eV too low.", "At a charge of −1 at least one starting structure didn't settle, or rearranged the whole cell, and is left out. At a charge of −2 or above, the vacancy's holes can bond the anions around it in many ways. So further starting structures brought those anions together, or moved one towards the empty site. The most promising new structures, if any, were also relaxed in r²SCAN, and count where it finds them clearly lower. A still lower one isn't ruled out.", "O₂ is taken as no richer than at 1000 K and 1 bar, and all else is at 0 K. With the Fermi level less than 0.72 eV below the conduction-band bottom its energy is below zero, so it would form until it had pushed the Fermi level back.", "The size correction reaches 3.7 eV, so the energy at a charge of −3 and −4 is less sure. Only the nearest neighbours are listed, so longer bonds may be left out. HSE06 often makes so wide a gap too narrow, by a few tenths of an eV or, in the widest, by over 2 eV, so levels may lie further from one edge or both than is given, and one just inside the true gap may be missed. The edges' error also passes into the formation energies of charged states, and of those with a shallow or localised carrier.", "The remaining notes are on the crystal's structure and ground state.", "The crystal lies 10 meV per atom above another structure of this formula, one built by analogy with a form of BaAl₂Si₂O₈, in space group P2_1/c."]}, "run_times": {"this_property": ["Our DFT code, r²SCAN single point (52 atoms, 18 k-points): 15 s on 16 vCPUs (AMD EPYC).", "Our DFT code, HSE06 single point (52 atoms, 8 k-points): 4.4 min on 32 vCPUs (AMD EPYC).", "Our DFT code, r²SCAN single point with band energies (52 atoms, 30 k-points, bands at 4 k-points): 23 s on 16 vCPUs (AMD EPYC).", "Our DFT code, r²SCAN DFPT Γ-point phonons, permittivity and Born charges with their ground state (52 atoms, 18 k-points, further k-points of its own for the field's response): 5.2 min on 16 vCPUs (Intel Xeon).", "pydefect, finite-size charge corrections, 55 runs: 2 to 4 s each on 4 vCPUs, summing to 2.1 min.", "Its runs, timed or not, include those on the perfect crystal, and any on an element, but not those behind its hull of competing phases."]}}